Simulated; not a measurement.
{"formula": "Sr2N2F", "space_group": "C2/c", "property": "dielectric response", "method": {"name": "PBEsol perturbation theory, at 0 K", "program": "dft", "known_error": "In our tests of PBEsol on magnetic insulators, nearly all with a U, the electronic permittivity was typically 17% above the measured one (17 crystals, whose mean errors ran from 5 to 40%), and the static one typically 15% off, mostly too high, and at worst by about 43% (19, many measured at room temperature)."}, "notes": ["HSE06, or a U, can also open a gap in a crystal that is really a metal, and an insulator's response then doesn't apply to it."], "caution": "Some of these results are doubtful; see the notes after them.", "values": {"static_permittivity": null, "electronic_permittivity": null, "ionic_permittivity": null, "refractive_index": null, "principal_refractive_indices": null, "birefringence": null, "reflectance_below_the_gap": null, "electronic_polarisability_Å3_per_formula_unit": null, "static_permittivity_tensor": null, "electronic_permittivity_tensor": null, "born_charges_e": null, "infrared_active_frequencies_cm-1": null, "permittivity_that_each_adds": null, "other_optical_frequencies_cm-1": null, "highest_polar_longitudinal_frequency_cm-1": null}, "structure": {"cell": {"a": 13.336, "b": 4.326, "c": 6.515, "beta": 107.26}, "sites": [["Sr", "8f", 0.1382, 0.1759, 0.1104], ["N", "8f", 0.2212, 0.3675, 0.5162], ["F", "4e", 0, 0.9206, 0.25]], "relaxed_in": "r²SCAN", "starting_structure": "a calculated one from the Alexandria database"}, "ground_state": {"method": "r²SCAN", "program": "dft", "energy_above_hull_meV_per_atom": 76, "magnetic_order": "antiferromagnetic"}, "notes_on_the_results": {"notes": ["No permittivity is given. In r²SCAN the gap is under 0.3 eV, so the crystal was relaxed again in PBEsol. These results are for that crystal, and the structure that is given is the one from which it began. The new cell is 3.0% smaller. In PBEsol the crystal has no gap, so it screens a steady field completely.", "The crystal has no gap in r²SCAN, and a separate run found one of 0.84 eV in HSE06.", "The remaining notes are on the crystal's structure and ground state.", "DFT often gives a metal weak moments that the real one lacks, so this one's may not be real.", "The ground state's bands, in r²SCAN, touch or overlap only slightly, and that functional can close a real gap."]}, "run_times": {"this_property": ["PBEsol single point, 2 runs (10 atoms): 18 s (72 k-points, spin-polarised) and 29 s (560 k-points) on 4 vCPUs (Intel Xeon).", "PBEsol single point, 2 runs (10 atoms, 560 k-points, spin-polarised): 17 to 18 s each on 16 vCPUs (Intel Xeon).", "PBEsol relaxation (10 atoms, 225 k-points, 6 steps): 11 s on 16 vCPUs (Intel Xeon).", "PBEsol single point with band energies (10 atoms, 270 k-points, bands at 366 k-points): 11 s on 16 vCPUs (Intel Xeon).", "Together these used 18 vCPU-minutes."]}}